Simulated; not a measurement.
{"formula": "La4Ni3O10", "space_group": "I4/mmm", "property": "magnetic ground state among collinear orders", "method": {"name": "r²SCAN", "program": "dft", "known_error": "On oxides and halides that come out as metals without a U in our tests, it told rightly whether a magnet has a net moment or is an antiferromagnet in 25 of 44, and gave moments to 32 of 38 that have no magnetic order."}, "notes": ["The moments are spins alone, and a site's is that within a sphere whose radius is about 0.4 of its atom's shortest bond.", "A label such as Ni1 counts that element's sites, in the structure's order.", "The polarisation is averaged over about 0.1 eV.", "Moments that are too large can reverse the polarisation's sign, as they do in iron.", "A measured crystal that otherwise matches it is reported with a distortion to a lower symmetry, which the calculated one lacks.", "A real form can lie above another if it is made at high pressure or temperature. DFT can also misrank two forms, as r²SCAN puts rutile above anatase, and hcp Co above bcc.", "In our tests r²SCAN made most magnetic metals' net moments too large, a few by over half. A weak moment can be several times too large, and even a large one may not be real.", "Without a U, r²SCAN can turn an insulating oxide or halide with moments into a metal."], "caution": "Some of these results are doubtful; see the notes after them.", "values": {"magnetic_order": "ferrimagnetic", "kind_of_order_is_decided_in_this_method": false, "net_moment_μB_per_formula_unit": 0.87, "magnetisation_T": 0.049, "site_moments_μB": {"Ni1": 0.91, "Ni2": [1.25, -1.25], "O2": [-0.01, -0.04], "O3": [0.06, -0.06]}, "spin_polarisation_at_fermi_level_percent": 27, "list_of_orders": [{"order": "the ground state's order (spins opposed in none of the Ni1–Ni1 pairs at 3.84 Å, none of the Ni2–Ni2 pairs at 3.84 Å, half of the Ni1–Ni2 pairs at 3.90 Å and all of the Ni2–Ni2 pairs at 6.72 Å)", "energy_meV_per_magnetic_atom": -1.7}, {"order": "spins opposed in none of the Ni1–Ni1 pairs at 3.84 Å, none of the Ni2–Ni2 pairs at 3.84 Å, none of the Ni1–Ni2 pairs at 3.90 Å and all of the Ni2–Ni2 pairs at 6.72 Å", "energy_meV_per_magnetic_atom": -0.4}, {"order": "parallel spins", "energy_meV_per_magnetic_atom": 0}]}, "structure": {"cell": {"a": 3.83, "c": 27.941}, "sites": [["La", "4e", 0, 0, 0.3018], ["La", "4e", 0, 0, 0.433], ["Ni", "2a", 0, 0, 0], ["Ni", "4e", 0, 0, 0.1393], ["O", "4c", 0, 0.5, 0], ["O", "4e", 0, 0, 0.0681], ["O", "4e", 0, 0, 0.2163], ["O", "8g", 0, 0.5, 0.1389]], "relaxed_in": "r²SCAN", "starting_structure": "a calculated one from the Materials Project"}, "ground_state": {"method": "r²SCAN", "program": "dft", "energy_above_hull_meV_per_atom": 10}, "notes_on_the_results": {"notes": ["By their coarse meshes of k-points, the list's energies can be several meV off.", "In r²SCAN+U the crystal comes out ferromagnetic instead.", "The crystal lies 10 meV per atom above another structure of this formula, a measured one (COD 1521522) in space group Cmce.", "The magnetic order is undecided, since most of the net moment is that of Ni spins, alone or in chains or layers, on which the other spins' couplings largely cancel, and no order was obtained that differs only in that these alternate. The values are for the one that ends lowest. Spins are parallel out to 3.83 Å, and opposed in half of the Ni1–Ni2 pairs at 3.89 Å and in none of the Ni1–Ni1 pairs at 5.42 Å. The pairs that O bridges at over 140° are Ni–O–Ni at 3.83 Å (179 to 180°), all parallel; and Ni–O–Ni at 3.89 Å (180°), half opposed.", "This is the lowest state found from 12 collinear starts. The list's distances and energies, per Ni, are from rougher runs with fewer k-points, on the structure relaxed from parallel spins. With the two compared states relaxed and with the full k-points, this state lies 6.2 meV per Ni below parallel spins. The list leaves out further states, from +23 up.", "The Ni ions lie on a symmetry axis and, by a rough count from the net moment, may have their d level partly filled, and no run started from a Jahn–Teller distortion that alternates from ion to ion. So r²SCAN could have missed a gap that needs such a distortion, or an order of the orbitals or charges.", "In its magnetic order, a distortion shifts atoms by up to 0.02 Å, which is averaged out in the structure that is given. Before that averaging, half of Ni2 has 6 O (4 at 1.91, 1 at 1.98 and 1 at 2.13 Å) and half has 6 O (4 at 1.91, 1 at 2.00 and 1 at 2.17 Å)."]}}